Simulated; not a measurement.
{"formula": "GaBr2", "space_group": "Pnna", "property": "orbital make-up of the electronic states", "method": {"name": "r²SCAN+rVV10, with Löwdin's projections of the states", "program": "our DFT code", "known_error": "In our tests on 61 crystals, our DFT code and VASP agreed within 0.05 eV on a centre and 1 point on a share nine times in ten, but another choice of orbitals often changes a share by 10 to 60% of itself, and typically moves a centre by 0.1 eV, or by 0.3 for an early metal's d and 0.7 for a metal's p."}, "notes": ["Our DFT code projects the states on free atoms' orbitals, made orthogonal by Löwdin's method, and our own script averages over energy, so counts and shares are approximate.", "A shell's centre is the mean energy of the middle 80% of its filled states, over all its element's atoms, and its marks are the means around their 10% and 90% points. Its count includes its share of the bonds, so a formally empty shell has one too.", "Energies are from the valence-band top, and states are counted down to −17 eV. A shell may have gaps between its marks, so its centre is a mean and needn't be a level. Weight in a distant band can pull a mark far out, and the centre too.", "The shares of the highest filled and the lowest empty state are means over any states that are degenerate with them. Those within 0.3 eV can differ, since a flatter band nearby can outweigh that state.", "The rest of the states lies in shells that aren't named, such as most elements' outer s, or in no orbital, as between the atoms.", "These states are calculated without spin–orbit coupling, which would split Br 4p.", "The remaining notes are on the crystal's structure and ground state.", "The gap of a halide in r²SCAN+rVV10 is typically 25 to 35% too narrow, by our tests."], "caution": "The crystal's structure or ground state is in some doubt; see the notes after the results.", "values": {"filled_shells": {"Ga 4s": {"electrons_per_atom": 1.5, "centre_eV": -3.77, "lower_mark_eV": -9.4, "upper_mark_eV": -0.2}, "Ga 4p": {"electrons_per_atom": 1.2, "centre_eV": null, "lower_mark_eV": null, "upper_mark_eV": -1.6}, "Br 4p": {"electrons_per_atom": 5.3, "centre_eV": -1.91, "lower_mark_eV": -4.2, "upper_mark_eV": -0.7}}, "shares_within_0.3_eV_of_the_valence_band_top_percent": {"Br 4p": 60, "Ga 4s": 36, "Ga 4p": 2, "the rest": 1}, "shares_within_0.3_eV_of_the_conduction_band_bottom_percent": {"Ga 4s": 40, "Br 4p": 34, "Ga 4p": 16, "the rest": 10}, "shares_of_the_highest_filled_state_percent": {"Br 4p": 52, "Ga 4s": 43, "Ga 4p": 3, "the rest": 1}, "shares_of_the_lowest_empty_state_percent": {"Ga 4s": 40, "Br 4p": 34, "Ga 4p": 16, "the rest": 11}}, "structure": {"cell": {"a": 7.51, "b": 9.819, "c": 9.962}, "sites": [["Ga", "4c", 0.25, 0, 0.1808], ["Ga", "4d", 0.6422, 0.25, 0.25], ["Br", "8e", 0.0013, 0.0458, 0.3153], ["Br", "8e", 0.1635, 0.6859, 0.4512]], "relaxed_in": "r²SCAN+rVV10", "starting_structure": "a calculated one from the Materials Project"}, "ground_state": {"method": "r²SCAN+rVV10", "program": "our DFT code", "energy_above_hull_meV_per_atom": 21, "magnetic_order": "none"}, "notes_on_the_results": {"notes": ["Part of Ga 4p lies far down, among the s bands, which pull its lower mark down to −14.6 eV, and can pull its centre too, which comes out at −5.61 eV, so neither is given as a value.", "The remaining notes are on the crystal's structure and ground state.", "The crystal lies 21 meV per atom above another structure of this formula, one from Alexandria in space group C2/m."]}, "run_times": {"this_property": ["Our DFT code, r²SCAN+rVV10 single point with density of states (24 atoms, 36 k-points, 288-point k-mesh for the density of states): 59 s on 16 vCPUs (AMD EPYC)."]}}